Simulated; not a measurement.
{"formula": "Sr4CaO5", "space_group": "I4/m", "property": "large polarons", "method": {"name": "r²SCAN, by Fröhlich's model and Feynman's solution of it, from the band masses, the Born charges and the vibrations at Γ", "program": "dft", "known_error": "In our tests on six simple semiconductors and halides, the electrons' coupling lay within 20% of the value that follows from measurements in five (listed by Devreese, arXiv:cond-mat/0004497) and was half of it in CuCl (whose measured phonon we took from memory), and holes, edges of d or f bands and compounds of Pb, Bi or Po weren't tested."}, "notes": ["Masses are in electron masses, at the polar phonons' energy from each band edge, and α is the Fröhlich coupling. The model leaves out short-range forces, which can trap a carrier whatever its α.", "Here k is in the reciprocal vectors of the cell that is given.", "The remaining notes are on the crystal's structure and ground state.", "The gap in r²SCAN is typically 20 to 30% too narrow, by our tests."], "caution": "Some of these results are doubtful; see the notes after them.", "values": {"electron_frohlich_coupling": null, "electron_polaron_binding_meV": null, "electron_polaron_mass_m_e": null, "hole_frohlich_coupling": 4.5, "hole_polaron_binding_meV": 277, "hole_polaron_mass_m_e": 5.2, "mean_longitudinal_polar_phonon_meV": 58}, "structure": {"cell": {"a": 8.044, "c": 5.101}, "sites": [["Sr", "8h", 0.2021, 0.3995, 0], ["Ca", "2a", 0, 0, 0], ["O", "2b", 0, 0, 0.5], ["O", "8h", 0.0952, 0.7102, 0]], "relaxed_in": "r²SCAN", "starting_structure": "a calculated one from the Alexandria database"}, "ground_state": {"method": "r²SCAN", "program": "dft", "energy_above_hull_meV_per_atom": 20, "magnetic_order": "none"}, "notes_on_the_results": {"notes": ["ε∞ is 3.52 and ε₀ is 19.3, and 1/ε∞ − 1/ε₀, as a mean over directions, is 0.232. The longitudinal polar modes that screen most lie at about 61 meV.", "Electrons, at the zone-boundary point k = (0.5, 0.5, 0): the conductivity mass is 0.53, and α uses ⟨√m⟩² = 0.57. Summed over the polar modes, α is 2.69, and with a mean phonon of 58 meV the length √(ħ/2mω) is 10.8 Å. The polaron is bound by 161 meV, and its mass is 0.98. None of these numbers for the electrons counts as a value, since in r²SCAN another valley at the zone-boundary point k = (1, 0, 0), or a flat stretch of the band, lies within 0.05 eV of their edge, and the model leaves that out.", "Holes, at Γ: the conductivity mass is 1.6, and α uses ⟨√m⟩² = 1.6, over 3 bands. Summed over the polar modes, α is 4.50, and with a mean phonon of 58 meV the length √(ħ/2mω) is 6.5 Å. The polaron is bound by 277 meV, and its mass is 5.2. The bands' mixing, which is left out, would make the polaron heavier. By direction and band, the masses run from about 0.39 to 4.5 or more, so one mass stands for them only roughly. Another valley at the zone-boundary point k = (0.5, 0.5, 0), 0.08 eV further from the gap, is left out."]}, "run_times": {"this_property": ["r²SCAN DFPT Γ-point phonons, permittivity and Born charges with their ground state (10 atoms, 48 k-points, further k-points of its own for the field's response): 15 s on 16 vCPUs (AMD EPYC).", "r²SCAN single point with band energies, 6 runs (10 atoms, 48 k-points): from 4 s (bands at 3 k-points) to 11 s (bands at 91 k-points) on 4 vCPUs (AMD EPYC), summing to 36 s.", "Together these used 6.4 vCPU-minutes."]}}